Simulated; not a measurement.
{"formula": "Zr5Si3P", "space_group": "P6_3/mcm", "property": "optical response and colour of a metal", "method": {"name": "r²SCAN", "program": "dft", "known_error": "In our tests on 21 metals, its reflectance near 633 nm missed the measured one by 4 percentage points in the median, but by 19 to 28 in copper, TiN and AuAl₂, and in an earlier test by 38 in VN."}, "notes": ["The spectrum is that of independent particles, without local fields or spin–orbit coupling. The free electrons' damping isn't calculated, but taken as 0.1 eV. The transitions between bands are smeared by 0.1 eV, and their lifetimes, which would smooth peaks and dips, are left out.", "A reflectance is a flat surface's at normal incidence, and the colour is that of its mirror reflection in daylight. They and ε are means over polarisations. The film is free-standing and has that mean ε, and the sunlight is AM1.5G. The sphere is far smaller than the wavelength, and a value for a range is a mean over photon energy.", "The lowest plasmon is taken as the first energy at which ε₁ rises through zero with an ε₂ under 2, or under 5 if that zero is sharp. The strongest peak of energy loss can lie far higher. Over 8 eV ε₁ often grazes zero, so the plasmon can be many eV wide, and another zero could have counted. Its energy hasn't been tested against measurement."], "values": {"unscreened_plasma_energy_of_free_electrons_eV": 3.06, "least_unscreened_plasma_energy_over_polarisations_eV": 2.63, "polarisation_of_plasmon_and_onset": "along c", "lowest_plasmon_eV": 17.86, "interband_onset_eV": null, "reflectance_percent": {"450 nm": 48, "550 nm": 53, "633 nm": 51, "650 nm": 51}, "permittivity_at_633_nm": {"ε1": 6.8, "ε2": 21}, "interband_ε2": {"0.5 eV": 41, "0.75 eV": 32, "1 eV": 30, "1.25 eV": 25, "1.5 eV": 24, "2 eV": 21, "3 eV": 14, "5 eV": 13}, "colour_CIELAB": {"L*": 77, "a*": -1, "b*": 5, "C*": 5}, "sunlight_absorbed_by_an_opaque_piece_percent": 47, "daylight_through_a_10_nm_film_percent": 21, "width_of_hyperbolic_range_eV": 0.0, "absorption_of_a_small_sphere_in_water_um2_per_um3": {"400 to 700 nm": 13, "700 to 1350 nm": 4.8}, "mean_interband_ε2_from_800_to_2500_nm": 29}, "structure": {"cell": {"a": 8.152, "c": 5.722}, "sites": [["Zr", "4d", "1/3", "2/3", 0], ["Zr", "6g", 0.2623, 0, 0.25], ["Si", "6g", 0.6017, 0, 0.25], ["P", "2b", 0, 0, 0]], "relaxed_in": "r²SCAN", "starting_structure": "a guess, made by putting other elements into another crystal's structure, and relaxing or resizing it with learned potentials"}, "ground_state": {"method": "r²SCAN", "program": "dft", "energy_above_hull_meV_per_atom": 56, "magnetic_order": "none"}, "notes_on_the_results": {"notes": ["The free electrons' plasma energy is 3.06 eV (2.6 across c and 3.8 along c). The plasmon is given for light polarised along c, where the crystal conducts best. That polarisation's ε₁ first rises through zero at 0.81 eV, but with an ε₂ of 36 that is too damped to count as a plasmon. The lowest zero that is sharp, or has little loss, is the plasmon at 17.86 eV.", "For light polarised along c, the ε₂ of the transitions between bands is already over 1 at 0.3 eV, the lowest energy that is looked at, so no onset is given. A clear window, in which it stays under 1 just above the plasmon, is looked for only where the plasmon lies under 5 eV.", "At 633 nm, depending on the polarisation, it reflects 50% across c and 53% along c, a contrast of 3 points.", "The absorption of a small sphere of it in water has no strong, clear peak between 0.5 and 5 eV, but rises to 39 μm² per μm³ by 5 eV. The sphere's plasmon needs ε₁ near −3.5 and a small ε₂.", "From 4.21 eV to 5.13 eV, ε₁ is negative for one polarisation and positive for another, and that is the widest of several such stretches. But to count as hyperbolic it has to be larger in size than ε₂ in both, and no such range is 0.05 eV wide. Within that stretch it comes nearest at 4.32 eV, where ε is 3.2 + 11i across c and −2.3 + 15i along c."]}, "run_times": {"this_property": ["r²SCAN single point with independent-particle optics (18 atoms, 216 k-points, 224 bands, k·p interpolation between the k-points): 2.2 min on 4 vCPUs (AMD EPYC)."]}}